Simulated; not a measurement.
{"formula": "Na2Li(NH2)3", "space_group": "P4_2/m", "property": "band gap", "method": {"name": "HSE06, without phonons or spin–orbit coupling, but for the values that name the coupling", "program": "dft", "known_error": "In our tests on 150 semiconductors to which it gave 1 to 4 eV, HSE06 missed the measured gap by 0.3 eV on average, and was up to about 1 eV too narrow in ionic ones."}, "values": {"band_gap_eV": 3.99, "gap_type": "indirect", "valence_top_at": "M", "conduction_bottom_at": "Γ", "least_direct_gap_eV": 4.08, "least_direct_gap_at": "Γ", "band_gap_with_spin_orbit_eV": 3.99}, "structure": {"cell": {"a": 6.2, "c": 10.866}, "sites": [["Na", "2a", 0, 0, 0], ["Na", "2f", 0.5, 0.5, 0.25], ["Na", "4i", 0, 0.5, 0.1425], ["Li", "4j", 0.3578, 0.3473, 0], ["N", "4j", 0.2742, 0.6607, 0], ["N", "8k", 0.2015, 0.7236, 0.3389], ["H", "8k", 0.0557, 0.6554, 0.3586], ["H", "8k", 0.1652, 0.1627, 0.2266], ["H", "8k", 0.2432, 0.3082, 0.4263]], "relaxed_in": "r²SCAN", "starting_structure": "a calculated one from the Materials Project"}, "ground_state": {"method": "r²SCAN", "program": "dft", "energy_above_hull_meV_per_atom": 0, "band_gap_eV": 3.1, "magnetic_order": "none"}, "notes_on_the_results": {"notes": ["Spin–orbit coupling doesn't change the gap in r²SCAN on this structure, and so is taken not to change HSE06's."]}, "run_times": {"this_property": ["HSE06 single point with band energies (48 atoms, 18 k-points, bands at 4 k-points): 29 s on 16 vCPUs (AMD EPYC).", "r²SCAN+SOC single point with band energies (48 atoms, 36 k-points, with a search for the band edges over many further k-points): 15 s on 16 vCPUs (AMD EPYC).", "Together these used 12 vCPU-minutes.", "Of these, the runs added for a study of the band edges with spin–orbit coupling (methods run: r²SCAN+SOC) used 4.0 vCPU-minutes.", "A calculation may also rest on runs that weren't added for it."]}}